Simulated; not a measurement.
{"formula": "C12H10Cl2N2", "space_group": "P-1", "property": "spin–orbit splittings at the band edges", "method": {"name": "r²SCAN with spin–orbit coupling", "program": "dft", "known_error": "In our tests on 11 semiconductors with no atom heavier than tellurium, r²SCAN's split-off energies were typically 5% under the measured ones (in Carrier and Wei, arXiv:cond-mat/0403409), while its gaps are usually too narrow, and its spin splittings have had only one test against measurement (Sakano et al., arXiv:1205.3005)."}, "notes": ["The bands, and so the gap, were made self-consistent with spin–orbit coupling, with no atom moved.", "The crystal has an inversion, which with time reversal keeps every level twofold, so no band's spins are split.", "Coordinates of k are in the reciprocal axes of the conventional cell.", "The remaining notes are on the crystal's structure and ground state.", "In a crystal of molecules, the gap in r²SCAN+rVV10 was typically 35 to 45% narrower than by G₀W₀ in our tests."], "values": {"r²SCAN_gap_without_the_coupling_eV": 2.68, "r²SCAN_gap_with_the_coupling_eV": 2.68, "valence_top_at": "zone-boundary point k = (0.5, 0, 0.5)", "conduction_bottom_at": "zone-boundary point k = (0.5, 0, 0.5)", "valence_spin_splitting_meV": 0, "valence_spin_splitting_coefficient_α_eV_Å": 0, "conduction_spin_splitting_meV": 0, "conduction_spin_splitting_coefficient_α_eV_Å": 0}, "structure": {"cell": {"a": 6.16, "b": 7.24, "c": 11.72, "alpha": 84.9, "beta": 82.05, "gamma": 84.97}, "sites": [["C", "2i", 0.0151, 0.2585, 0.0667], ["C", "2i", 0.0185, 0.149, 0.1836], ["C", "2i", 0.179, 0.8029, 0.7312], ["C", "2i", 0.2056, 0.7505, 0.9764], ["C", "2i", 0.2776, 0.3285, 0.4987], ["C", "2i", 0.2906, 0.2919, 0.6145], ["C", "2i", 0.3339, 0.842, 0.4249], ["C", "2i", 0.3429, 0.8021, 0.5441], ["C", "2i", 0.376, 0.7131, 0.7694], ["C", "2i", 0.3879, 0.657, 0.8949], ["C", "2i", 0.4612, 0.285, 0.4176], ["C", "2i", 0.4865, 0.2067, 0.6528], ["H", "2i", 0.0424, 0.4039, 0.0751], ["H", "2i", 0.0236, -0.0003, 0.1726], ["H", "2i", 0.1495, 0.2051, 0.0042], ["H", "2i", 0.1646, 0.1704, 0.2227], ["H", "2i", 0.1285, 0.3905, 0.4675], ["H", "2i", 0.1846, 0.9112, 0.397], ["H", "2i", 0.2058, 0.6836, 0.0637], ["H", "2i", 0.236, 0.8965, 0.981], ["H", "2i", 0.3775, 0.5058, 0.9063], ["H", "2i", 0.4485, 0.3187, 0.0862], ["N", "2i", 0.1643, 0.8464, 0.621], ["N", "2i", 0.4483, 0.3282, 0.3037], ["Cl", "2i", 0.0647, 0.3517, 0.7125], ["Cl", "2i", 0.5, 0.1631, 0.7992]], "relaxed_in": "r²SCAN+rVV10", "starting_structure": "a measured one from the Crystallography Open Database"}, "ground_state": {"method": "r²SCAN+rVV10", "program": "dft", "energy_above_hull_meV_per_atom": 288, "magnetic_order": "none"}, "notes_on_the_results": {"notes": ["Without the coupling, neither edge is a threefold level that lies clear of the other bands, so no split-off energy is given.", "The remaining notes are on the crystal's structure and ground state.", "Its volume ends 5% smaller than in the measured structure from which it began. The calculation leaves out thermal and zero-point expansion."]}, "run_times": {"this_property": ["r²SCAN single point, 2 runs (52 atoms): 7 s (24 k-points) and 15 s (80 k-points) on 16 vCPUs (AMD EPYC).", "r²SCAN single point with band energies, 2 runs (52 atoms, 24 k-points): 8 s (bands at 7 k-points) and 16 s (bands at 104 k-points) on 16 vCPUs (AMD EPYC).", "r²SCAN+SOC single point with band energies (52 atoms, 24 k-points, with a search for the band edges over many further k-points): 37 s on 16 vCPUs (Intel Xeon).", "Together these used 22 vCPU-minutes."]}}